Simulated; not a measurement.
{"formula": "ZrTiCSb", "space_group": "P-6m2", "property": "relaxed structure and formation energy", "method": {"name": "r²SCAN", "program": "dft", "known_error": "On compounds other than oxides and halides in our tests, it missed measured formation enthalpies by 0.06 eV per atom and volumes by 1.6% on average. Its competing phases and elements may have used any of our builds. Put on one zero, their energies agreed within 0.13 meV per atom in nine of ten, but about one magnetic run in fifty ended in another state."}, "notes": ["A learned potential took the relaxation's first steps, and DFT finished it. No distortion of lower symmetry was looked for, except any that an order of spins or orbitals brings, so the crystal may be unstable against one.", "The values with spin–orbit coupling rest on a further run, with no atom moved. All the others leave it out.", "The hull is built from a list of measured and predicted phases of these elements, in the same method. Most of those were relaxed by a learned potential and then loosely by DFT, which in a few left the potential's cell as it was.", "In our tests the cohesive energies of 22 transition metals missed by 0.4 eV per atom on average, and a compound carries its elements' errors in proportion.", "The states at the Fermi level are averaged over about 0.1 eV.", "A label such as Sb1 counts that element's sites, in the structure's order.", "Our list of phases has no other structure of this formula, so none was compared."], "structure": {"cell": {"a": 3.351, "c": 13.539}, "sites": [["Zr", "2g", 0, 0, 0.3278], ["Ti", "2h", "1/3", "2/3", 0.1571], ["C", "2i", "2/3", "1/3", 0.2344], ["Sb", "1a", 0, 0, 0], ["Sb", "1d", "1/3", "2/3", 0.5]], "relaxed_in": "r²SCAN", "before_relaxation": {"source": "a calculated one from the Open Quantum Materials Database", "space_group": "P-6m2", "cell": {"a": 3.345, "c": 13.675}, "sites": [["Zr", "2g", 0, 0, 0.3275], ["Ti", "2h", "1/3", "2/3", 0.1582], ["C", "2i", "2/3", "1/3", 0.2345], ["Sb", "1a", 0, 0, 0], ["Sb", "1d", "1/3", "2/3", 0.5]]}}, "values": {"formation_energy_eV_per_atom": -0.812, "energy_above_hull_meV_per_atom": 85, "cohesive_energy_eV_per_atom": 5.95, "band_gap_eV": 0.0, "states_at_fermi_level_per_eV_per_atom": 0.57, "unenhanced_sommerfeld_coefficient_mJ_per_K2_per_mol_of_atoms": 1.34, "density_g_per_cm3": 6.88, "volume_Å3_per_atom": 16.45, "magnetic_order": "none", "formation_energy_with_spin_orbit_eV_per_atom": -0.812, "band_gap_with_spin_orbit_eV": 0.0, "states_at_fermi_level_with_spin_orbit_per_eV_per_atom": 0.57, "dimensions_of_bonding": 3, "is_polar": false, "nearest_neighbours_Å": {"Ti–C": 2.2, "Zr–C": 2.31, "Ti–Sb": 2.88, "Zr–Sb": 3.03}, "neighbours": {"Zr": "3 C at 2.31 Å, 3 Ti at 3.01 Å, 3 Sb at 3.03 Å and 6 Zr at 3.35 Å", "Ti": "3 C at 2.20 Å, 3 Sb at 2.88 Å, 3 Zr at 3.01 Å and 6 Ti at 3.35 Å", "C": "3 Ti at 2.20 Å and 3 Zr at 2.31 Å [CTi₃Zr₃ octahedron, angles 84 to 99°]", "Sb1": "6 Ti at 2.88 Å and 6 Sb at 3.35 Å", "Sb2": "6 Zr at 3.03 Å and 6 Sb at 3.35 Å [anticuboctahedron]"}, "lowest_mixture_of_other_formulas": [{"formula": "TiC", "space_group": "Fm-3m", "share_of_atoms": 0.5, "formation_energy_eV_per_atom": -0.98, "structure_is_from": "the Materials Project"}, {"formula": "ZrSb", "space_group": "Cmcm", "share_of_atoms": 0.5, "formation_energy_eV_per_atom": -0.814, "structure_is_from": "the Materials Project"}], "energy_above_that_mixture_meV_per_atom": 85}, "notes_on_the_results": {"notes": ["Through its 3 C, Zr shares edges with 3 Ti, and corners with 6 Zr (Zr–C–Zr 93°) and 3 Ti. Through its 3 C, Ti shares edges with 3 Zr, and corners with 3 Zr and 6 Ti (Ti–C–Ti 99°). That count leaves out Sb.", "The formation energy is relative to ω-Zr (lower in r²SCAN than its usual form), ω-Ti (lower in r²SCAN than its usual form), graphite and rhombohedral Sb.", "No lower state came from starting with parallel or opposed spins."]}, "run_times": {"relaxation_and_ground_state": ["The learned potential PET-MAD, first guess at the structure, which DFT may not use (8 atoms): 12 s on 4 vCPUs (AMD EPYC).", "r²SCAN single point, 10 runs (8 atoms): from 8 s (324 k-points, light settings) to 25 s (900 k-points) on 4 vCPUs (Intel Xeon), summing to 2.8 min.", "r²SCAN single point, 3 runs (16 atoms, spin-polarised, light settings): from 21 s (242 k-points) to 70 s (288 k-points) on 16 vCPUs, summing to 1.9 min.", "r²SCAN relaxation (8 atoms, 363 k-points, 6 steps): 20 s on 4 vCPUs (Intel Xeon).", "r²SCAN relaxation (8 atoms, 900 k-points, 4 steps): 15 s on 16 vCPUs (Intel Xeon).", "r²SCAN single point with band energies (8 atoms, 432 k-points, bands at 150 k-points): 25 s on 4 vCPUs (Intel Xeon).", "r²SCAN single point with density of states (8 atoms, 243 k-points, 1,944-point k-mesh for the density of states): 27 s on 4 vCPUs (Intel Xeon).", "r²SCAN+SOC single point with density of states (8 atoms, 243 k-points, 1,944-point k-mesh for the density of states): 22 s on 16 vCPUs (Intel Xeon).", "Together these used 57 vCPU-minutes."]}}